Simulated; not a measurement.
{"formula": "PbCd2UO6", "space_group": "R-3", "property": "orbital make-up of the electronic states", "method": {"name": "r²SCAN, with Löwdin's projections of the states", "program": "our DFT code", "known_error": "In our tests on 61 crystals, our DFT code and VASP agreed within 0.05 eV on a centre and 1 point on a share nine times in ten, but another choice of orbitals often changes a share by 10 to 60% of itself, and typically moves a centre by 0.1 eV, or by 0.3 for an early metal's d and 0.7 for a metal's p."}, "notes": ["Our DFT code projects the states on free atoms' orbitals, made orthogonal by Löwdin's method, and our own script averages over energy, so counts and shares are approximate.", "A shell's centre is the mean energy of the middle 80% of its filled states, over all its element's atoms, and its marks are the means around their 10% and 90% points. Its count includes its share of the bonds, so a formally empty shell has one too.", "What a shell has below the lowest energy that is counted, as in the 2s bands of N, O and F, is left out, so its count can be short.", "In our tests against measurement (in arXiv:1505.05245 and arXiv:2007.11150), r²SCAN put the d states of Zn and Cd 1.6 to 3.2 eV too high.", "Energies are from the valence-band top, and states are counted down to −12 eV, or −17 for Pb 6s and Cd 4d. A shell may have gaps between its marks, so its centre is a mean and needn't be a level. Weight in a distant band can pull a mark far out, and the centre too.", "In reality the 5f states of U are much changed by spin–orbit coupling and by correlation, which are left out, so their figures are only a rough guide.", "The shares of the highest filled and the lowest empty state are means over any states that are degenerate with them. Those within 0.3 eV can differ, since a flatter band nearby can outweigh that state.", "The rest of the states lies in shells that aren't named, such as most elements' outer s, or in no orbital, as between the atoms. Most metals' empty p shells aren't projected on, so their neighbours' counts and shares take in part of that weight.", "The d shell of U is wide enough to take in part of the neighbours' states, so its weight in the filled states can be too high.", "These states are calculated without spin–orbit coupling, which would split Pb 6p.", "The remaining notes are on the crystal's structure and ground state.", "Where empty 5f levels set the gap, that in r²SCAN can be far narrower than a hybrid functional's, and we haven't tested it against measurement.", "With spin–orbit coupling a gap in r²SCAN is usually too narrow, so it needn't be nearer the real one than the gap without."], "structure": {"cell": {"a": 5.935, "c": 15.229}, "sites": [["Pb", "3a", 0, 0, 0], ["Cd", "6c", 0, 0, 0.2857], ["U", "3b", 0, 0, 0.5], ["O", "18f", 0.0061, 0.2826, 0.4161]], "relaxed_in": "r²SCAN", "starting_structure": "a calculated one from the Alexandria database"}, "values": {"filled_shells": {"Pb 6s": {"electrons_per_atom": 1.9, "centre_eV": -5.53, "lower_mark_eV": -7.8, "upper_mark_eV": -0.2}, "Pb 6p": {"electrons_per_atom": 0.9, "centre_eV": -3.39, "lower_mark_eV": -5.0, "upper_mark_eV": -1.5}, "Cd 4d": {"electrons_per_atom": 9.9, "centre_eV": -7.17, "lower_mark_eV": -7.5, "upper_mark_eV": -5.8}, "U 6d": {"electrons_per_atom": 1.8, "centre_eV": -3.71, "lower_mark_eV": -5.8, "upper_mark_eV": -2.1}, "U 5f": {"electrons_per_atom": 2.5, "centre_eV": -2.2, "lower_mark_eV": -3.8, "upper_mark_eV": -0.6}, "O 2p": {"electrons_per_atom": 4.8, "centre_eV": -2.47, "lower_mark_eV": -5.0, "upper_mark_eV": -1.0}}, "shares_within_0.3_eV_of_the_valence_band_top_percent": {"O 2p": 57, "Pb 6s": 18, "U 5f": 14, "U 6d": 1, "Cd 4d": 1, "the rest": 8}, "shares_within_0.3_eV_of_the_conduction_band_bottom_percent": {"U 5f": 99, "O 2p": 1}, "shares_of_the_highest_filled_state_percent": {"O 2p": 53, "U 5f": 26, "Pb 6s": 15, "the rest": 5}, "shares_of_the_lowest_empty_state_percent": {"U 5f": 99, "O 2p": 1, "the rest": 1}}, "ground_state": {"method": "r²SCAN", "program": "our DFT code", "energy_above_hull_meV_per_atom": 53, "magnetic_order": "none"}, "run_times": {"this_property": ["Our DFT code, r²SCAN single point with density of states (10 atoms, 5×5×5 k-mesh, 12×12×12 k-mesh for the density of states): 20 s on 16 vCPUs (Intel Xeon)."]}}